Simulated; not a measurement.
{"formula": "NaSrBiCl6", "space_group": "P-31c", "property": "effective masses", "method": {"name": "r²SCAN+rVV10 without spin–orbit coupling or phonons, as the bare bands' conductivity masses, averaged over each edge's carriers at 300 K", "program": "The DFT code and BoltzTraP2 26.3.1"}, "notes": ["A carrier's mass is the harmonic mean over directions.", "The distance to the next band is the least at one k-point, among the states within 0.1 eV of the edge.", "A density-of-states mass gives the effective density of states at 300 K, and can lie under the conductivity mass where a band isn't parabolic.", "Spin–orbit coupling on its heavy atoms can change the masses markedly.", "Coordinates of k are in the reciprocal axes of the conventional cell.", "The remaining notes are on the crystal's structure and ground state.", "Without spin–orbit coupling, the gap in r²SCAN+rVV10 of a compound of Pb, Bi or Po can be far wider than the real one, as it is in PbTe and Bi₂Te₃.", "With spin–orbit coupling a gap in r²SCAN+rVV10 is usually too narrow, so it needn't be nearer the real one than the gap without."], "caution": "Some of these results are doubtful; see the notes after them.", "values": {"electron_mass_mₑ": 3.6, "electron_masses_by_direction_mₑ": {"in the ab plane": 2.8, "along c": 8.0}, "electron_density_of_states_mass_mₑ": 4.1, "effective_density_of_conduction_states_at_300_K_per_cm3": 2.1e+20, "conduction_bottom_at": "Γ", "distance_to_the_next_conduction_band_eV": 0.0, "hole_mass_mₑ": 16, "hole_masses_by_direction_mₑ": {"in the ab plane": 15, "along c": 18}, "hole_density_of_states_mass_mₑ": 15, "effective_density_of_valence_states_at_300_K_per_cm3": 1.4e+21, "valence_top_at": "near k = (0, 0, 0.3)", "distance_to_the_next_valence_band_eV": 0.0}, "structure": {"cell": {"a": 7.156, "c": 11.829}, "sites": [["Na", "2b", 0, 0, 0], ["Sr", "2c", "1/3", "2/3", 0.25], ["Bi", "2d", "2/3", "1/3", 0.25], ["Cl", "12i", 0.0177, 0.3488, 0.6228]], "relaxed_in": "r²SCAN+rVV10", "starting_structure": "a calculated one from the Alexandria database"}, "ground_state": {"method": "r²SCAN+rVV10", "program": "dft", "energy_above_hull_meV_per_atom": 38, "magnetic_order": "none"}, "notes_on_the_results": {"notes": ["The conduction band comes within 0.02 eV of its bottom at a point near k = (0, 0, 0.3) too.", "HSE06 puts the valence top at Γ, so the holes' masses may differ from these."], "on_the_method": {"known_error": "We have no test on bands as narrow as its electrons' and holes', whose masses depend strongly on the functional, and whose real carriers often hop as small polarons."}}, "run_times": {"this_property": ["r²SCAN+rVV10 single point with band energies, 5 runs (18 atoms, 32 k-points): from 6 s (bands at 20 k-points) to 48 s (bands at 320 k-points) on 16 vCPUs, summing to 1.9 min.", "r²SCAN+rVV10 single point with band energies (18 atoms, 32 k-points, bands at 1 k-point): 27 s on 4 vCPUs (Intel Xeon).", "BoltzTraP2, band interpolation and Boltzmann transport (18 atoms, 11 bands, 129 irreducible k-points): 5 s on 4 vCPUs (AMD EPYC).", "Together these used 33 vCPU-minutes."]}}